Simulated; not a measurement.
{"formula": "Hf2V3Rh", "space_group": "R-3m", "property": "Bader charges", "method": {"name": "r²SCAN, with Bader's analysis of the density", "program": "our DFT code", "known_error": "In our tests on over 100 crystals, our DFT code's and VASP's mean charges of an element differed by 0.01 e in the median, and by about 0.3 e at most, in perchlorates, where our DFT code's match a calculation with all the electrons."}, "notes": ["A Bader charge is not an oxidation state: in a salt it's usually smaller, and in an alloy it also counts how the atoms share the space.", "Our own script averages the atoms' charges, and gives any maximum of the density on a bond between two like atoms of a non-metal or metalloid to those atoms.", "Electrons between the atoms, as in an electride, count as an atom's unless the density has a maximum there.", "The values leave out spin–orbit coupling."], "values": {"mean_charges_e": {"Hf": 1.2, "V": -0.04, "Rh": -2.3}, "mean_basin_volumes_Å3": {"Hf": 15.3, "V": 14.4, "Rh": 22.9}}, "structure": {"cell": {"a": 5.135, "c": 12.703}, "sites": [["Hf", "6c", 0, 0, 0.375], ["V", "9d", 0.5, 0, 0.5], ["Rh", "3a", 0, 0, 0]], "relaxed_in": "r²SCAN", "starting_structure": "a calculated one from the Alexandria database"}, "ground_state": {"method": "r²SCAN", "program": "our DFT code", "energy_above_hull_meV_per_atom": 0, "magnetic_order": "none"}, "run_times": {"this_property": ["Our DFT code, r²SCAN single point with Bader charges (6 atoms, 1,024 k-points): 23 s on 4 vCPUs (AMD EPYC)."]}}